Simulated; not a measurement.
{"formula": "RuSeS", "space_group": "P2_13", "property": "effective masses", "method": {"name": "r²SCAN without spin–orbit coupling or phonons, as the bare bands' conductivity masses, averaged over each edge's carriers at 300 K", "program": "The DFT code and BoltzTraP2 26.3.1", "known_error": "We have no test on the edges of a gap that may lie between d levels, whose masses depend strongly on the functional."}, "notes": ["The distance to the next band is the least at one k-point, among the states within 0.1 eV of the edge.", "Coordinates of k are in the reciprocal axes of the conventional cell."], "caution": "Some of these results are doubtful; see the notes after them.", "structure": {"cell": {"a": 5.804}, "sites": [["Ru", "4a", 0.008, 0.008, 0.008], ["Se", "4a", 0.3821, 0.3821, 0.3821], ["S", "4a", 0.6151, 0.6151, 0.6151]], "relaxed_in": "r²SCAN", "starting_structure": "a calculated one from the Materials Project"}, "values": {"electron_mass_mₑ": 0.37, "electron_density_of_states_mass_mₑ": 0.36, "effective_density_of_conduction_states_at_300_K_per_cm3": 5.4e+18, "conduction_bottom_at": "Γ", "distance_to_the_next_conduction_band_eV": 1.55, "hole_mass_mₑ": 1.9, "hole_density_of_states_mass_mₑ": 6.1, "effective_density_of_valence_states_at_300_K_per_cm3": 3.8e+20, "valence_top_at": "near k = (0.44, 0, 0)", "distance_to_the_next_valence_band_eV": 0.0}, "ground_state": {"method": "r²SCAN", "program": "dft", "energy_above_hull_meV_per_atom": 18, "magnetic_order": "none"}, "notes_on_the_results": {"notes": ["The gap of these bands, 0.65 eV, is well under HSE06's with spin–orbit coupling, 1.41, but HSE06 can overstate the gaps of such compounds, so either may be the nearer.", "The remaining notes are on the crystal's structure and ground state.", "At its size, the gap in r²SCAN is typically 20 to 40% too narrow, by our tests, and can be under half the real one."]}, "run_times": {"this_property": ["r²SCAN single point with band energies, 3 runs (12 atoms, 108 k-points): from 9 s (bands at 1 k-point) to 26 s (bands at 75 k-points) on 4 vCPUs (AMD EPYC), summing to 48 s.", "r²SCAN single point with band energies, 4 runs (12 atoms, 108 k-points): from 15 s (bands at 139 k-points) to 27 s (bands at 320 k-points) on 16 vCPUs (AMD EPYC), summing to 79 s.", "BoltzTraP2, band interpolation and Boltzmann transport (12 atoms, 7 bands, 440 irreducible k-points): 15 s on 4 vCPUs (AMD EPYC).", "Together these used 25 vCPU-minutes."]}}